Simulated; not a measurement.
{"material": "amorphous SiO₂/largely crystalline HfO₂ with an oxide layer of 50% La and 50% Na", "family": "dipole layers between amorphous silica and largely crystalline hafnia", "design": {"dopant": "Na", "codopant": "La", "share": 50}, "added_cations_1e14_per_cm2": {"La": 3.63, "Na": 3.63}, "method": "Learned potentials made this structure. NEP89 quenched the two films, and PET-MAD relaxed them, and then, with every mass set to 25 u, melted the middle of the stack at 5000 K, held it at 3200 K for 4.5 ps, cooled it to 1400 K in 9 ps and then to 100 K, and relaxed it. r²SCAN at 500 eV (PAW, Γ point, dipole correction) then relaxed it for up to 12 steps, towards 0.12 eV/Å. Atoms tagged 0 stayed where the potentials put them, and those tagged 2 moved as one body. The undoped stacks' and crystalline oxides' values were calculated beforehand in the DFT code, with the same PAW files. A threshold shift is the vacuum step of a blank, which is the same stack with a layer of HfO₂, less this stack's.", "check_against_measurements": "This method missed its check: for six elements, differences between mean shifts were 0.32 V off, where 0.25 was allowed and predicting no change gives 0.44. That supports a large change's direction, and not its size. The other quantities are unchecked. No measured shift was compared for Na.", "limits": "There is no silicon channel, gate metal or fixed charge, and the layer was put at the interface by hand. The potentials have no explicit long-range electrostatics. PET-MAD's energies favour large dipoles more than r²SCAN's do, so it probably exaggerates differences between layers. The slab's free faces can set its gap. The melt's height is fixed by an assumed volume for each oxide, which the added thickness mostly repeats.", "note": "This is one small glass. Its step scatters from glass to glass by 0.6 to 1.2 V, depending on the layer, so only the mean of many is a prediction. A state's shares are as the DFT code divides it among the atoms, and another division would give other shares.", "zero_of_the_shifts": "The blank only adds HfO₂ to HfO₂, which should shift nothing, yet its vacuum step lies 0.26 ± 0.05 V from that of the stack with no layer, for an unknown cause. So the zero of these shifts is unsure by about that much, and those from the blank were mostly more negative than the measured ones.", "threshold_shift_of_all_cells_V": {"mean": -1.167, "standard_error": 0.083, "cells": 125, "mean_from_the_stack_with_no_layer": -0.897}, "r2SCAN": {"vacuum_step_hafnia_less_silica_eV": -0.546, "slab_gap_eV": 4.123, "highest_filled_state_shares": {"O": 0.94, "Si": 0.0, "Hf": 0.04, "Na": 0.0, "La": 0.02}, "lowest_empty_state_shares": {"O": 0.4, "Si": 0.0, "Hf": 0.5, "Na": 0.0, "La": 0.1}, "threshold_shift_V": -0.842, "largest_force_left_eV_per_angstrom": 0.851, "dopants": {"La": {"effective_coordination_number": 5.09, "oxygen_bond_angstrom": 2.422, "share_of_its_oxygens_on_Si": 0.55, "share_of_its_oxygens_on_Hf": 0.59}, "Na": {"effective_coordination_number": 3.99, "oxygen_bond_angstrom": 2.383, "share_of_its_oxygens_on_Si": 0.82, "share_of_its_oxygens_on_Hf": 0.35}}, "Si_O_Si_bridges": 40, "oxygens_on_one_Si": 16, "O_O_bonds": 0}, "structure_from_the_learned_potentials": {"cell_angstrom": [10.5, 10.5, 29.0], "elements": "O O O Si O O Si Si O O O O O O Si O O Si Si O O O Si O O Si Si Si Si O O O Si Si O O O O O O O O O Si O Si O O O O O O Si Si Si O Si O Si O Si O O Si O Si Si O O O O O O O Hf O O O Hf O O O Hf O O O O Hf Hf Hf O Hf Hf Hf O Hf Hf O Hf O Hf Hf O O O Hf Hf O O O O O Hf O O O Hf O O O Hf Hf O Hf O Hf Hf O O O O O O O O O Hf O O O O O O O O O O Na La Na Na O Na La La O O O O La", "tags": "0010101110110011100001100000111101010111100011001100110001111111000011002121222112111212221121211121112122122111121222122221211111122211222212121111111111111111", "positions_angstrom": [[1.993, 1.491, 8.89], [4.124, 2.274, 7.493], [3.859, 9.868, 15.61], [9.264, 4.665, 5.969], [1.335, 9.872, 12.141], [5.684, 2.677, 5.462], [4.715, 9.732, 9.493], [3.696, 3.923, 11.331], [8.04, 0.557, 10.402], [8.797, 4.752, 7.524], [6.502, 1.139, 12.633], [0.819, 5.733, 9.656], [2.145, 7.383, 7.953], [10.11, 0.345, 8.646], [6.642, 5.061, 10.854], [2.971, 7.844, 11.996], [3.571, 3.378, 9.794], [0.971, 0.713, 7.883], [4.201, 2.12, 5.887], [4.209, 0.537, 5.525], [8.827, 8.846, 5.979], [5.116, 4.826, 11.34], [8.709, 10.171, 9.231], [0.707, 1.694, 6.6], [6.186, 9.282, 5.958], [2.077, 8.446, 6.721], [9.853, 7.606, 6.288], [4.667, 9.713, 6.346], [6.702, 0.29, 11.338], [6.776, 9.168, 11.759], [7.82, 4.327, 11.694], [6.721, 4.686, 9.27], [0.854, 7.152, 8.918], [9.099, 3.334, 11.259], [7.365, 2.613, 7.593], [7.03, 6.647, 11.003], [4.688, 10.034, 7.935], [2.201, 10.086, 17.772], [2.551, 5.073, 11.438], [1.014, 8.282, 10.065], [3.237, 9.539, 10.054], [10.065, 7.369, 7.915], [2.804, 2.816, 5.314], [7.881, 3.848, 8.51], [5.455, 0.412, 10.293], [7.082, 4.667, 14.929], [1.689, 9.894, 7.325], [1.978, 3.761, 7.591], [0.06, 4.044, 11.44], [8.454, 8.615, 9.831], [3.549, 8.567, 6.045], [7.71, 10.076, 7.982], [2.945, 0.299, 16.554], [0.963, 5.392, 11.267], [2.926, 2.761, 8.46], [8.186, 3.61, 5.296], [1.425, 3.113, 6.206], [5.627, 8.328, 9.623], [2.142, 8.922, 11.139], [6.947, 5.434, 16.388], [7.022, 8.182, 10.49], [7.211, 6.027, 14.036], [9.159, 2.091, 12.224], [0.439, 1.573, 15.545], [9.304, 6.249, 5.552], [7.235, 2.443, 5.97], [7.643, 9.903, 6.371], [7.726, 0.898, 5.68], [8.838, 3.197, 9.653], [3.531, 2.905, 12.526], [0.268, 4.088, 5.636], [0.856, 7.983, 5.737], [8.398, 4.923, 23.652], [10.053, 7.9, 19.693], [1.854, 3.17, 23.276], [9.738, 0.559, 15.363], [8.396, 1.424, 23.647], [0.382, 10.172, 21.89], [9.769, 8.421, 22.177], [0.272, 5.087, 17.461], [4.269, 1.237, 19.947], [0.38, 3.173, 21.888], [8.244, 7.324, 15.353], [8.729, 7.242, 17.468], [9.717, 4.847, 20.035], [3.105, 10.178, 21.692], [2.114, 6.581, 18.567], [1.854, 10.171, 23.278], [1.855, 6.67, 23.272], [7.105, 6.671, 23.279], [6.634, 8.537, 15.37], [10.482, 3.364, 18.855], [4.52, 8.423, 22.174], [3.866, 2.812, 18.743], [3.149, 8.423, 23.644], [5.067, 8.545, 16.443], [0.211, 7.059, 17.896], [1.303, 7.571, 16.322], [7.101, 3.17, 23.276], [5.873, 3.181, 18.432], [7.51, 3.061, 19.681], [0.007, 4.356, 15.529], [0.706, 1.422, 23.704], [8.647, 3.043, 18.173], [3.149, 4.92, 23.642], [9.768, 1.421, 22.176], [8.218, 6.982, 19.581], [5.957, 8.425, 23.704], [5.63, 3.17, 21.886], [7.069, 5.306, 19.403], [7.038, 1.199, 19.879], [4.348, 8.586, 20.118], [5.92, 10.116, 19.631], [3.107, 6.673, 21.688], [3.696, 1.701, 17.01], [5.633, 6.673, 21.89], [4.516, 1.42, 22.176], [0.708, 4.924, 23.702], [5.892, 3.611, 14.677], [8.356, 10.172, 21.693], [7.104, 10.171, 23.276], [9.766, 4.922, 22.177], [8.399, 8.421, 23.65], [2.804, 6.121, 16.499], [0.708, 8.419, 23.703], [3.668, 6.781, 19.661], [5.763, 5.108, 17.911], [0.379, 2.587, 16.824], [7.053, 8.464, 19.729], [1.938, 2.726, 19.083], [4.729, 6.934, 17.872], [8.355, 6.671, 21.694], [0.383, 6.671, 21.882], [5.956, 4.921, 23.701], [8.486, 3.807, 14.968], [9.884, 6.12, 14.995], [4.52, 4.921, 22.172], [5.954, 1.421, 23.703], [3.102, 3.167, 21.689], [3.147, 1.423, 23.652], [1.91, 0.872, 15.399], [8.352, 3.175, 21.692], [5.492, 9.916, 17.779], [5.635, 10.172, 21.883], [0.489, 2.701, 14.343], [3.994, 7.082, 15.337], [3.903, 4.432, 17.149], [3.8, 6.725, 10.122], [1.677, 0.423, 19.787], [1.024, 1.622, 12.272], [8.807, 6.43, 12.561], [0.45, 6.491, 12.274], [4.986, 7.625, 13.291], [3.624, 3.063, 14.866], [0.914, 8.13, 13.885], [4.342, 4.91, 19.87], [9.191, 8.433, 14.09], [2.021, 4.838, 15.181], [10.166, 1.632, 20.025], [8.063, 1.594, 14.178]]}, "structure_after_r2SCAN": {"cell_angstrom": [10.5, 10.5, 29.0], "elements": "O O O Si O O Si Si O O O O O O Si O O Si Si O O O Si O O Si Si Si Si O O O Si Si O O O O O O O O O Si O Si O O O O O O Si Si Si O Si O Si O Si O O Si O Si Si O O O O O O O Hf O O O Hf O O O Hf O O O O Hf Hf Hf O Hf Hf Hf O Hf Hf O Hf O Hf Hf O O O Hf Hf O O O O O Hf O O O Hf O O O Hf Hf O Hf O Hf Hf O O O O O O O O O Hf O O O O O O O O O O Na La Na Na O Na La La O O O O La", "tags": "0010101110110011100001100000111101010111100011001100110001111111000011002121222112111212221121211121112122122111121222122221211111122211222212121111111111111111", "positions_angstrom": [[1.993, 1.491, 8.89], [4.124, 2.274, 7.493], [4.644, 10.725, 15.307], [9.264, 4.665, 5.969], [1.344, 9.966, 12.088], [5.684, 2.677, 5.462], [4.72, 9.775, 9.495], [3.763, 3.987, 11.272], [8.029, 0.614, 10.388], [8.797, 4.752, 7.524], [6.55, 1.139, 12.689], [0.817, 5.746, 9.666], [2.145, 7.383, 7.953], [10.11, 0.345, 8.646], [6.676, 5.127, 10.81], [2.99, 7.992, 12.034], [3.594, 3.402, 9.767], [0.971, 0.713, 7.883], [4.201, 2.12, 5.887], [4.209, 0.537, 5.525], [8.827, 8.846, 5.979], [5.126, 4.969, 11.248], [8.706, 10.215, 9.232], [0.707, 1.694, 6.6], [6.186, 9.282, 5.958], [2.077, 8.446, 6.721], [9.853, 7.606, 6.288], [4.667, 9.713, 6.346], [6.731, 0.342, 11.364], [6.8, 9.202, 11.755], [7.804, 4.369, 11.666], [6.724, 4.709, 9.232], [0.854, 7.152, 8.918], [9.092, 3.384, 11.277], [7.365, 2.613, 7.593], [7.09, 6.7, 10.924], [4.688, 10.034, 7.935], [3.314, 10.372, 17.666], [2.559, 5.068, 11.438], [1.013, 8.292, 10.064], [3.234, 9.543, 10.003], [10.065, 7.369, 7.915], [2.804, 2.816, 5.314], [7.881, 3.848, 8.51], [5.442, 0.431, 10.347], [7.635, 4.923, 14.767], [1.689, 9.894, 7.325], [1.978, 3.761, 7.591], [0.083, 4.034, 11.416], [8.481, 8.671, 9.859], [3.549, 8.567, 6.045], [7.71, 10.076, 7.982], [3.569, 0.822, 16.401], [0.963, 5.39, 11.277], [2.926, 2.761, 8.46], [8.186, 3.61, 5.296], [1.425, 3.113, 6.206], [5.63, 8.374, 9.619], [2.127, 8.998, 11.106], [7.488, 5.688, 16.243], [7.021, 8.232, 10.467], [7.76, 6.295, 13.906], [9.135, 2.167, 12.276], [0.874, 1.93, 15.467], [9.304, 6.249, 5.552], [7.235, 2.443, 5.97], [7.643, 9.903, 6.371], [7.726, 0.898, 5.68], [8.832, 3.211, 9.664], [3.819, 2.98, 12.479], [0.268, 4.088, 5.636], [0.856, 7.983, 5.737], [8.977, 5.521, 23.492], [10.469, 8.498, 19.639], [2.433, 3.768, 23.116], [10.11, 1.072, 15.065], [8.975, 2.022, 23.488], [0.961, 10.77, 21.731], [10.348, 9.019, 22.017], [1.0, 5.387, 17.324], [4.774, 1.82, 19.754], [0.959, 3.771, 21.729], [8.615, 7.588, 15.324], [9.152, 7.576, 17.469], [10.459, 5.558, 19.781], [3.684, 10.776, 21.533], [2.611, 7.13, 18.556], [2.433, 10.769, 23.118], [2.434, 7.268, 23.112], [7.684, 7.269, 23.12], [6.959, 8.746, 15.345], [10.996, 3.817, 18.755], [5.1, 9.021, 22.014], [4.31, 3.469, 18.624], [3.728, 9.021, 23.484], [5.441, 9.184, 16.391], [0.608, 7.271, 18.062], [1.522, 7.944, 16.421], [7.68, 3.768, 23.117], [6.332, 3.73, 18.284], [7.883, 3.642, 19.621], [0.498, 4.685, 15.432], [1.285, 2.02, 23.544], [9.116, 3.642, 18.206], [3.728, 5.518, 23.483], [10.347, 2.019, 22.017], [8.594, 7.628, 19.495], [6.536, 9.023, 23.545], [6.209, 3.768, 21.726], [7.517, 5.881, 19.321], [7.507, 1.78, 19.832], [4.846, 9.207, 19.953], [6.359, 10.755, 19.415], [3.686, 7.271, 21.528], [4.065, 2.344, 16.832], [6.212, 7.271, 21.73], [5.095, 2.018, 22.017], [1.286, 5.522, 23.542], [6.378, 3.913, 14.56], [8.935, 10.77, 21.533], [7.683, 10.769, 23.117], [10.345, 5.52, 22.017], [8.978, 9.019, 23.49], [3.129, 6.66, 16.444], [1.287, 9.017, 23.543], [4.227, 7.377, 19.505], [6.276, 5.657, 17.76], [0.704, 2.921, 16.749], [7.468, 9.108, 19.681], [2.425, 3.13, 18.931], [5.304, 7.508, 17.75], [8.934, 7.269, 21.534], [0.962, 7.269, 21.723], [6.535, 5.519, 23.541], [9.002, 4.018, 14.822], [10.282, 6.431, 15.049], [5.098, 5.519, 22.012], [6.534, 2.019, 23.543], [3.681, 3.765, 21.53], [3.726, 2.021, 23.492], [2.202, 1.004, 15.54], [8.931, 3.773, 21.533], [6.322, 10.581, 17.508], [6.214, 10.77, 21.724], [1.269, 3.064, 14.331], [4.103, 7.899, 15.333], [4.359, 5.036, 17.057], [3.858, 6.801, 10.307], [2.283, 0.84, 19.58], [0.936, 1.63, 12.445], [8.969, 7.276, 12.287], [0.499, 6.494, 12.294], [4.917, 8.739, 13.32], [3.982, 3.59, 14.68], [1.196, 8.172, 13.911], [4.841, 5.465, 19.732], [9.509, 8.726, 14.056], [2.447, 5.446, 14.997], [10.764, 2.096, 19.912], [8.106, 1.745, 14.283]]}, "run_times": ["melt and quench of 2 cells with the learned potential PET-MAD, 64 runs (160 atoms): 2,275 to 6,032 s each on 4 vCPUs (AMD EPYC, Intel Xeon).", "r²SCAN relaxation, 125 runs (160 atoms): 146 to 963 s each on 16 vCPUs (AMD EPYC, Intel Xeon).", "HSE06 single point, 4 runs (160 atoms): 442 to 851 s each on 16 vCPUs (AMD EPYC, Intel Xeon)."]}